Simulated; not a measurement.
{"formula": "Zr2Al3", "space_group": "Fdd2", "property": "vacancy", "of": {"defect": "Al vacancy", "site": ["Al", "16b", 0.069, 0.1156, 0.5076], "charge": 0}, "method": {"name": "r²SCAN supercell, relaxed in a fixed cell", "program": "dft", "known_error": "In 25 pure metals the vacancy's energy was 0.3 eV from the measured one on average and up to 1.1 eV off; no alloy or metallic compound was checked, and of magnetic compounds only two oxides, whose O vacancies were 0.3 and 0.9 eV too high."}, "notes": ["It is in a supercell of 60 atoms that repeats every 9.6 Å.", "In the compound the chemical potential of Al is at most its element's, and wherever it is lower, the vacancy costs less by as much.", "An element's sites are numbered in the order in which the structure lists them."], "values": {"formation_energy_with_its_atom_put_in_its_element_eV": 2.6, "the_same_with_no_atom_moved_eV": 2.73, "element_as": "fcc Al (space group Fm-3m)", "change_of_net_moment_muB": 0.0}, "structure": {"cell": {"a": 9.59, "b": 13.942, "c": 5.569}, "sites": [["Zr", "16b", 0.0688, 0.1973, 0], ["Al", "8a", 0, 0, 0.1404], ["Al", "16b", 0.069, 0.1156, 0.5076]], "relaxed_in": "r²SCAN", "starting_structure": "a calculated one from the Materials Project"}, "ground_state": {"method": "r²SCAN", "program": "dft", "energy_above_hull_meV_per_atom": 8, "magnetic_order": "none"}, "notes_on_the_results": {"notes": ["Of the sites that DFT relaxed, the cheapest is Al2.", "Relaxing moves the nearest atoms: 4 Al by between 0.19 Å inwards and 0.04 Å outwards; 6 Zr by between 0.10 Å inwards and 0.02 Å outwards.", "A learned potential (PET-OMat) gave DFT its first guesses, and found no other low minimum by pushing the atoms around this vacancy. Also relaxed: Al1, 0.02 eV higher (its largest move is Al's 0.28 Å)."]}, "run_times": {"this_property": ["The learned potential PET-OMat, relaxations of a supercell with a vacancy (59 atoms, 2 defect positions): 20 s on 16 vCPUs (Intel Xeon).", "r²SCAN relaxation in a fixed cell, 3 runs (3×3×3 k-mesh, 4 steps): from 47 s to 67 s (both of those: 59 atoms) on 16 vCPUs (AMD EPYC), summing to 2.7 min.", "r²SCAN single point, 9 runs: from 12 s (10 atoms, 864 k-points) to 3.5 min (59 atoms, 3×3×3 k-mesh, spin-polarised) on 16 vCPUs (AMD EPYC), summing to 15 min.", "r²SCAN single point (10 atoms, 162 k-points): 13 s on 4 vCPUs (AMD EPYC).", "Together these used 4.8 vCPU-hours.", "Its runs, timed or not, include those on the perfect crystal, but not any shared ones behind its element's energy."]}}